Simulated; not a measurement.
{"formula": "MoN", "space_group": "P6_3mc", "property": "the elastic constants, and the bulk, shear and Young's moduli", "method": {"name": "small strains, starting from the crystal as relaxed in LDA", "program": "our DFT code", "run_in": "LDA", "as_run": ["Our DFT code strained the relaxed crystal, in LDA."], "in_general": "The cell is strained slightly along each independent direction, its atoms are relaxed, and the elastic constants are read from the stresses, in the ground state's own method and magnetic order. The moduli are Hill's means for a dense polycrystal at 0 K. They say how a perfect crystal gives at first, and nothing of when it yields or breaks. Our DFT code, VASP or ABINIT gives the forces and stresses, and our own scripts fit the constants to them. Outside our DFT code they also relax the atoms, and they correct VASP's stress for its cutoff."}, "notes": ["Our DFT code strained the relaxed crystal, in LDA."], "structure": {"cell": {"a": 5.65, "c": 5.591}, "sites": [["Mo", "2a", 0, 0, 0], ["Mo", "6c", 0.49, 0.51, 0.0063], ["N", "2b", "1/3", "2/3", 0.7367], ["N", "6c", 0.1666, 0.8334, 0.2611]], "relaxed_in": "LDA", "starting_structure": "a measured one from the Crystallography Open Database"}, "values": {"bulk_modulus_in_GPa": 387, "shear_modulus_in_GPa": 243, "Young's_modulus_in_GPa": 602}, "notes_on_the_results": {"notes": ["Elastic constants in GPa (atoms relaxed under strains of about 2%, x along a and y in the plane of a and b): C₁₁ = 609, C₁₂ = 222, C₁₃ = 258, C₃₃ = 836, C₄₄ = 305.", "A polycrystal, by Hill's mean: bulk modulus 387 GPa, shear modulus 243 GPa, Young's modulus 602 GPa, Poisson's ratio 0.24."]}, "run_times": {"this_calculation": ["Our DFT code, LDA relaxation in a fixed cell for the elastic constants, 4 runs (16 atoms, 12×12×12 k-mesh): from 58 s (4 steps) to 7.1 min (9 steps) on 16 vCPUs, summing to 15 min."]}}